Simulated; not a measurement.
{"formula": "Hf3Cu4Ga2", "space_group": "C2/m", "property": "electric field gradients and quadrupole couplings", "method": {"name": "r²SCAN", "program": "dft", "known_error": "In our tests on 74 crystals, 83 quadrupole couplings of various elements lay typically 10% from the measured ones, and within 25% four times in five, though small ones can be far off."}, "notes": ["The gradients are for atoms at rest. Vzz is the tensor's principal value of largest size. A coupling is the size of eQVzz/h, for the isotope's tabulated quadrupole moment Q (Stone, IAEA, INDC(NDS)-0833, 2021). A site's number counts its element's sites in the structure's order.", "Spin–orbit coupling is left out, which can move the gradients at and beside Hf. In our tests it moved some heavy elements' by next to nothing, and Bi's in Bi₂Se₃ by over half."], "caution": "Some of these results are doubtful; see the notes after them.", "values": {"sites": {"Hf1": {"Vzz_1e21_V_per_m2": -21.7, "asymmetry": 0.72, "isotope": "177Hf", "quadrupole_coupling_size_MHz": 1766, "highest_NQR_line_MHz": 358}, "Hf2": {"Vzz_1e21_V_per_m2": -19.1, "asymmetry": 0.25, "isotope": "177Hf", "quadrupole_coupling_size_MHz": 1557, "highest_NQR_line_MHz": 332}, "Cu1": {"Vzz_1e21_V_per_m2": 4.15, "asymmetry": 0.48, "Vzz_axis": "at 83° to its shortest bond (to Ga)", "isotope": "63Cu", "quadrupole_coupling_size_MHz": 22.1, "highest_NQR_line_MHz": 11.4}, "Cu2": {"Vzz_1e21_V_per_m2": 5.65, "asymmetry": 0.48, "Vzz_axis": "at 75° to its shortest bond (to Ga)", "isotope": "63Cu", "quadrupole_coupling_size_MHz": 30.1, "highest_NQR_line_MHz": 15.6}, "Ga": {"Vzz_1e21_V_per_m2": 6.62, "asymmetry": 0.07, "isotope": "69Ga", "quadrupole_coupling_size_MHz": 27.4, "highest_NQR_line_MHz": 13.7}}}, "structure": {"cell": {"a": 9.578, "b": 4.163, "c": 7.937, "beta": 116.64}, "sites": [["Hf", "2a", 0, 0, 0], ["Hf", "4i", 0.3406, 0, 0.3211], ["Cu", "4i", 0.0847, 0, 0.4197], ["Cu", "4i", 0.2932, 0, 0.9598], ["Ga", "4i", 0.3813, 0, 0.7166]], "relaxed_in": "r²SCAN", "starting_structure": "a calculated one from the Alexandria database"}, "ground_state": {"method": "r²SCAN", "program": "dft", "energy_above_hull_meV_per_atom": 54, "magnetic_order": "none"}, "notes_on_the_results": {"notes": ["By Löwdin's projections, Cu1's d orbitals hold 9.65 electrons, and dxy + dx²−y² − (dxz + dyz)/2 − dz² is −0.04, with z along the axis of Vzz; Cu2's d orbitals hold 9.65 electrons, and dxy + dx²−y² − (dxz + dyz)/2 − dz² is −0.03, with z along the axis of Vzz. These counts move charge from anions to cations, so they compare only between sites with like neighbours, and to about 0.03 electron. A positive imbalance makes Vzz more positive, but uneven p orbitals, which aren't counted, often outweigh it.", "At Hf1, Hf2 and Ga, a coarser mesh of k-points may change the gradient by up to a quarter, or by 0.04 × 10²¹ V/m² where it is small.", "The remaining notes are on the crystal's structure and ground state.", "Another structure of this formula, one built by analogy with a form of Hf₃Cu₄Si₂, in space group P-62m, lies 45 meV per atom below the crystal."]}, "run_times": {"this_property": ["r²SCAN single point with electric field gradients, 2 runs (9 atoms): 39 s (1,536 k-points) and 57 s (3,267 k-points) on 16 vCPUs (Intel Xeon).", "r²SCAN single point (9 atoms, 720 k-points): 39 s on 16 vCPUs (Intel Xeon).", "Together these used 36 vCPU-minutes."]}}